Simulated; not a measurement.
{"formula": "Hf4Pd2In5", "space_group": "P2/m", "property": "relaxed structure and formation energy", "method": {"name": "r²SCAN", "program": "dft", "known_error": "On alloys and other crystals with few anions or none in our tests, it missed measured formation enthalpies by 0.05 eV per atom and volumes by 1.5% on average. Its competing phases and elements may have used any of our builds. Put on one zero, their energies agreed within 0.13 meV per atom in nine of ten, but about one magnetic run in fifty ended in another state."}, "notes": ["The values with spin–orbit coupling rest on a further run, with no atom moved. All the others leave it out.", "The hull is built from a list of measured and predicted phases of these elements, in the same method. Most of those were relaxed by a learned potential and then loosely by DFT, which in a few left the potential's cell as it was.", "In our tests the cohesive energies of 22 transition metals missed by 0.4 eV per atom on average, and a compound carries its elements' errors in proportion.", "The states at the Fermi level are averaged over about 0.1 eV.", "A label such as Hf1 counts that element's sites, in the structure's order.", "The formation energy is relative to hcp Hf, fcc Pd (ferromagnetic in r²SCAN, unlike the real metal; the moments lower that metal by about 10 meV per Pd atom) and tetragonal In.", "Our list of phases has no other structure of this formula, so none was compared."], "values": {"formation_energy_eV_per_atom": -0.411, "energy_above_hull_meV_per_atom": 38, "cohesive_energy_eV_per_atom": 4.56, "band_gap_eV": 0.0, "states_at_fermi_level_per_eV_per_atom": 0.5, "unenhanced_sommerfeld_coefficient_mJ_per_K2_per_mol_of_atoms": 1.17, "density_g_per_cm3": 10.86, "volume_Å3_per_atom": 20.86, "magnetic_order": "none", "formation_energy_with_spin_orbit_eV_per_atom": -0.415, "band_gap_with_spin_orbit_eV": 0.0, "states_at_fermi_level_with_spin_orbit_per_eV_per_atom": 0.5, "dimensions_of_bonding": 3, "is_polar": false, "nearest_neighbours_Å": {"Pd–Pd": 2.72, "Hf–Pd": 2.75, "Pd–In": 2.83, "In–In": 2.98}, "neighbours": {"Hf1": "4 Pd (2 at 2.77 and 2 at 2.84 Å), 6 In (2 at 3.11, 2 at 3.18 and 2 at 3.21 Å) and 2 Hf at 3.26 Å", "Hf2": "2 Pd at 2.75 Å (73° apart), 8 In at 3.07 to 3.23 Å and 2 Hf at 3.26 Å", "Pd": "3 Pd (1 at 2.72 and 2 at 3.26 Å), 6 Hf (2 at 2.75, 2 at 2.77 and 2 at 2.84 Å) and 2 In at 2.83 and 2.88 Å", "In1": "6 In (2 at 2.98, 2 at 3.06 and 2 at 3.26 Å) and 4 Hf at 3.07 Å", "In2": "1 Pd at 2.88 Å, 5 In (1 at 3.06, 2 at 3.26 and 2 at 3.28 Å) and 6 Hf (2 at 3.11, 2 at 3.21 and 2 at 3.23 Å)", "In3": "1 Pd at 2.83 Å, 5 In at 2.98 to 3.44 Å and 6 Hf (2 at 3.10, 2 at 3.11 and 2 at 3.18 Å)"}, "lowest_mixture_of_other_formulas": [{"formula": "Hf2Pd2In", "space_group": "P4_2/mnm", "share_of_atoms": 0.455, "formation_energy_eV_per_atom": -0.685, "structure_is_from": "the Materials Project"}, {"formula": "Hf2In5", "space_group": "P4/mbm", "share_of_atoms": 0.424, "formation_energy_eV_per_atom": -0.251, "structure_is_from": "the Materials Project"}, {"formula": "HfIn", "space_group": "P4/mmm", "share_of_atoms": 0.121, "formation_energy_eV_per_atom": -0.257, "structure_is_by_analogy": true}], "energy_above_that_mixture_meV_per_atom": 38}, "structure": {"cell": {"a": 7.564, "b": 3.259, "c": 9.328, "beta": 93.76}, "sites": [["Hf", "2m", 0.2776, 0, 0.5667], ["Hf", "2m", 0.3094, 0, 0.139], ["Pd", "2n", 0.4211, 0.5, 0.3647], ["In", "1b", 0, 0.5, 0], ["In", "2n", 0.0396, 0.5, 0.329], ["In", "2n", 0.3425, 0.5, 0.8586]], "relaxed_in": "r²SCAN", "before_relaxation": {"source": "a calculated one from the Alexandria database", "space_group": "P2/m", "cell": {"a": 7.638, "b": 3.259, "c": 9.39, "beta": 93.65}, "sites": [["Hf", "2m", 0.2778, 0, 0.569], ["Hf", "2m", 0.3063, 0, 0.1402], ["Pd", "2n", 0.4202, 0.5, 0.3654], ["In", "1b", 0, 0.5, 0], ["In", "2n", 0.0387, 0.5, 0.3295], ["In", "2n", 0.3451, 0.5, 0.8603]]}}, "notes_on_the_results": {"notes": ["DFT reaches this structure both by itself and after a learned potential has taken the relaxation's first steps. No distortion of lower symmetry was looked for, except any that an order of spins or orbitals brings, so the crystal may be unstable against one.", "No lower state came from starting with parallel or opposed spins. The first, coarse run had moments, which died in the relaxation."]}, "run_times": {"relaxation_and_ground_state": ["The learned potential PET-MAD, first guess at the structure, which DFT may not use (11 atoms): 14 s on 4 vCPUs (AMD EPYC).", "r²SCAN single point, 4 runs (11 atoms): from 18 s (144 k-points, light settings) to 42 s (48 k-points, spin-polarised) on 4 vCPUs (AMD EPYC), summing to 1.9 min.", "r²SCAN single point, 9 runs: from 11 s (11 atoms, 144 k-points, spin-polarised, light settings) to 24 s (22 atoms, 72 k-points, spin-polarised, light settings) on 16 vCPUs (AMD EPYC), summing to 2.5 min.", "r²SCAN relaxation, 3 runs (11 atoms): from 9 s (72 k-points, 5 steps) to 38 s (168 k-points, spin-polarised, 7 steps) on 16 vCPUs (AMD EPYC), summing to 81 s.", "r²SCAN single point with band energies (11 atoms, 192 k-points, bands at 289 k-points): 18 s on 16 vCPUs (AMD EPYC).", "r²SCAN single point with density of states (11 atoms, 108 k-points, 864-point k-mesh for the density of states): 15 s on 16 vCPUs (AMD EPYC).", "r²SCAN+SOC single point with density of states (11 atoms, 108 k-points, 864-point k-mesh for the density of states): 76 s on 16 vCPUs (Intel Xeon).", "Together these used 99 vCPU-minutes."]}}